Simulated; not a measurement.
{"formula": "Sr2BiInO6", "space_group": "P2_1/c", "property": "large polarons", "method": {"name": "r²SCAN, by Fröhlich's model and Feynman's solution of it, from the band masses, the Born charges and the vibrations at Γ", "program": "dft", "known_error": "In our tests on six simple semiconductors and halides, the electrons' coupling lay within 20% of the value that follows from measurements in five (listed by Devreese, arXiv:cond-mat/0004497) and was half of it in CuCl (whose measured phonon we took from memory), and holes, edges of d or f bands and compounds of Pb, Bi or Po weren't tested."}, "notes": ["Spin–orbit coupling is left out. Where an edge is made of the levels of Bi or In, other than s levels, it can change that carrier's mass severalfold, and the other values change with the mass.", "Masses are in electron masses, at the polar phonons' energy from each band edge, and α is the Fröhlich coupling. The model leaves out short-range forces, which can trap a carrier whatever its α.", "Here k is in the reciprocal vectors of the cell that is given.", "The remaining notes are on the crystal's structure and ground state.", "The gap of an oxide of Zn, Cd, In or tetravalent Sn in r²SCAN is often half the real one."], "caution": "The crystal's structure or ground state is in some doubt; see the notes after the results.", "structure": {"cell": {"a": 5.822, "b": 5.909, "c": 10.103, "beta": 125.15}, "sites": [["Sr", "4e", 0.2604, 0.0422, 0.7506], ["Bi", "2a", 0, 0, 0], ["In", "2d", 0.5, 0, 0.5], ["O", "4e", 0.1608, 0.0275, 0.2467], ["O", "4e", 0.249, 0.7119, 0.0464], ["O", "4e", 0.334, 0.2047, 0.0443]], "relaxed_in": "r²SCAN", "starting_structure": "a calculated one from the Alexandria database"}, "values": {"electron_frohlich_coupling": 1.79, "electron_polaron_binding_meV": 96, "electron_polaron_mass_m_e": 0.74, "hole_frohlich_coupling": 3.96, "hole_polaron_binding_meV": 220, "hole_polaron_mass_m_e": 6.4, "mean_longitudinal_polar_phonon_meV": 52}, "ground_state": {"method": "r²SCAN", "program": "dft", "energy_above_hull_meV_per_atom": 0, "magnetic_order": "none"}, "notes_on_the_results": {"notes": ["ε∞ is 4.80 and ε₀ is 17.1, and 1/ε∞ − 1/ε₀, as a mean over directions, is 0.150. The longitudinal polar modes that screen most lie between 28 and 79 meV.", "Electrons, at Γ: the conductivity mass is 0.52, and α uses ⟨√m⟩² = 0.53. Summed over the polar modes, α is 1.79, and with a mean phonon of 52 meV the length √(ħ/2mω) is 11.7 Å. The polaron is bound by 96.5 meV, and its mass is 0.74.", "Holes, at the zone-boundary point k = (0.5, 0.5, −0.5): the conductivity mass is 2.5, and α uses ⟨√m⟩² = 2.6, over 2 bands. Summed over the polar modes, α is 3.96, and with a mean phonon of 52 meV the length √(ħ/2mω) is 5.3 Å. The polaron is bound by 220 meV, and its mass is 6.4. The bands' mixing, which is left out, would make the polaron heavier. So heavy a carrier, with so short a length, may really be a small polaron, which this model doesn't describe. Another valley at Γ, 0.07 eV further from the gap, is left out.", "The remaining notes are on the crystal's structure and ground state.", "Learned potentials relaxed some other structures of this formula and put them higher, and DFT didn't calculate them, so one may still be lower."]}, "run_times": {"this_property": ["r²SCAN DFPT Γ-point phonons, permittivity and Born charges with their ground state (20 atoms, 60 k-points, further k-points of its own for the field's response): 2.0 min on 16 vCPUs (Intel Xeon).", "r²SCAN single point with band energies, 2 runs (20 atoms, 36 k-points, bands at 105 k-points): 24 to 43 s each on 16 vCPUs (Intel Xeon).", "r²SCAN single point with band energies, 2 runs (20 atoms, 36 k-points, bands at 5 k-points): 14 s each on 4 vCPUs (Intel Xeon).", "Together these used 52 vCPU-minutes."]}}